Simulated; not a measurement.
{"formula": "Mn3CoAl4", "space_group": "P4/mmm", "property": "vacancy", "of": {"defect": "Co vacancy", "charge": 0}, "method": {"name": "r²SCAN supercell, relaxed in a fixed cell", "program": "dft", "known_error": "In 25 pure metals the vacancy's energy was 0.3 eV from the measured one on average and up to 1.1 eV off; no alloy or metallic compound was checked, and of magnetic compounds only two oxides, whose O vacancies were 0.3 and 0.9 eV too high."}, "notes": ["The remaining notes are on the crystal's structure and ground state.", "r²SCAN puts the magnetic metals Cr, Fe and Co too low in energy beside many of their compounds, so one that has been made can seem unstable, most of all where that element is among its competing phases.", "r²SCAN can give a metal moments that are too large, or that the real one lacks, and can choose the wrong order.", "r²SCAN's large moments on Mn made several metals' volumes over 5% too large in our tests."], "values": {"formation_energy_with_its_atom_put_in_its_element_eV": null, "element_as": null, "change_of_net_moment_muB": null}, "structure": {"cell": {"a": 2.814, "c": 13.357}, "sites": [["Mn", "1a", 0, 0, 0], ["Mn", "2g", 0, 0, 0.2646], ["Co", "1b", 0, 0, 0.5], ["Al", "2h", 0.5, 0.5, 0.1334], ["Al", "2h", 0.5, 0.5, 0.3947]], "relaxed_in": "r²SCAN", "starting_structure": "a calculated one from the Alexandria database"}, "ground_state": {"method": "r²SCAN", "program": "dft", "energy_above_hull_meV_per_atom": 10, "magnetic_order": "ferrimagnetic"}, "notes_on_the_results": {"notes": ["Its energy isn't settled. It changes the moments of atoms over 5.1 Å away by up to 0.3 μB, so the supercell has left the crystal's magnetic state. In a supercell of 96 atoms that repeats every 10.1 Å, the calculation gave 1.13 eV for the vacancy, against ferromagnetic fcc Co (space group Fm-3m, lower in r²SCAN than its usual form). The cell's net moment changed by +1.89 μB. A lone vacancy's energy in this crystal may be very different, so nothing here counts as a value. A learned potential (PET-OMat) gave DFT its first guess."]}, "run_times": {"this_property": ["The learned potential PET-OMat, relaxations of a supercell with a vacancy (95 atoms, 1 defect position): 29 s on 16 vCPUs (Intel Xeon).", "r²SCAN relaxation in a fixed cell, 2 runs (18 k-points, spin-polarised, 4 steps): 3.7 min (95 atoms) and 6.1 min (96 atoms) on 16 vCPUs (Intel Xeon).", "r²SCAN single point, 3 runs (spin-polarised): from 1.9 min (95 atoms, 18 k-points) to 16 min (95 atoms, 140 k-points) on 16 vCPUs, summing to 20 min.", "r²SCAN single point (8 atoms, 216 k-points, spin-polarised): 30 s on 4 vCPUs (Intel Xeon).", "Together these used 8.1 vCPU-hours.", "Its runs, timed or not, include those on the perfect crystal, but not any shared ones behind its element's energy."]}}